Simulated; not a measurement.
{"formula": "KBaMoF6", "space_group": "P-31c", "property": "relaxed structure and formation energy", "method": {"name": "r²SCAN+U (U = 2.7 eV on Mo)", "program": "dft", "known_error": "On oxides and halides with a U in our tests, it missed measured formation enthalpies by 0.03 eV per atom and volumes by 1% on average. Its competing phases and elements may have used any of our builds. Put on one zero, their energies agreed within 0.13 meV per atom in nine of ten, but about one magnetic run in fifty ended in another state."}, "notes": ["The hull is built from a list of measured and predicted phases of these elements, in the same method. Most of those were relaxed by a learned potential and then loosely by DFT, which in a few left the potential's cell as it was.", "The energies of the metals with a U, and of O₂, F₂ and Cl₂, each have a shift that is fitted to measured formation enthalpies.", "In our tests on fluorides of Cr and Co, the method favoured the metal's higher valence by about 0.2 eV per metal atom, which bears on the energy above the hull.", "The formation energy is relative to bcc K, bcc Ba, Mo's fitted energy and F₂'s fitted energy.", "Our list of phases has no other structure of this formula, so none was compared.", "The gap in r²SCAN+U may be too narrow, but a U on Mo or W can also open a gap in a crystal that is really a metal.", "r²SCAN+U can choose the wrong magnetic order, or give one to a crystal that really has none."], "caution": "Some of these results are doubtful; see the notes after them.", "values": {"formation_energy_eV_per_atom": -3.308, "energy_above_hull_meV_per_atom": 44, "band_gap_eV": 4.3, "gap_is_direct": true, "least_direct_gap_eV": 4.3, "density_g_per_cm3": 4.12, "volume_Å3_per_atom": 17.31, "magnetic_order": "ferromagnetic", "kind_of_order_is_decided_in_this_method": false, "net_moment_μB_per_formula_unit": 3.0, "dimensions_of_bonding": 3, "is_polar": false, "nearest_neighbours_Å": {"Mo–F": 2.07, "K–F": 2.62, "Ba–F": 2.65}, "neighbours": {"K": "6 F at 2.62 Å", "Ba": "6 F at 2.65 Å", "Mo": "6 F at 2.07 Å [MoF₆ octahedron, angles 83 to 96°]", "F": "1 Mo at 2.07 Å, 1 K at 2.62 Å and 1 Ba at 2.65 Å"}, "shortest_distances_of_other_pairs_Å": {"Ba–Mo": 3.79}, "lowest_mixture_of_other_formulas": [{"formula": "BaMoF5", "space_group": "P2_12_12_1", "share_of_atoms": 0.518, "formation_energy_eV_per_atom": -3.42, "structure_is_by_analogy": true}, {"formula": "K3MoF6", "space_group": "P2_1/c", "share_of_atoms": 0.37, "formation_energy_eV_per_atom": -3.003, "structure_is_from": "our own calculations"}, {"formula": "BaF2", "space_group": "Fm-3m", "share_of_atoms": 0.111, "formation_energy_eV_per_atom": -4.197, "structure_is_from": "the Materials Project"}], "energy_above_that_mixture_meV_per_atom": 44}, "structure": {"cell": {"a": 6.568, "c": 8.337}, "sites": [["K", "2b", 0, 0, 0], ["Ba", "2c", "1/3", "2/3", 0.25], ["Mo", "2d", "2/3", "1/3", 0.25], ["F", "12i", 0.0632, 0.3946, 0.6238]], "relaxed_in": "r²SCAN+U (U = 2.7 eV on Mo)", "before_relaxation": {"source": "a calculated one from the Alexandria database", "space_group": "P-31c", "cell": {"a": 6.572, "c": 9.271}, "sites": [["K", "2b", 0, 0, 0], ["Ba", "2c", "1/3", "2/3", 0.25], ["Mo", "2d", "2/3", "1/3", 0.25], ["F", "12i", 0.0592, 0.3926, 0.6315]]}}, "notes_on_the_results": {"notes": ["DFT reaches this structure both by itself and after a learned potential has taken the relaxation's first steps. No distortion of lower symmetry was looked for, except any that an order of spins or orbitals brings, so the crystal may be unstable against one.", "Another state ties with parallel spins, which are shown by convention.", "The lowest orders that were compared lie within 1 meV per magnetic atom of each other, so in this method the crystal would order only below about 10 K, if at all, unless other pairs of spins couple more strongly.", "Through its 6 F, Ba shares edges with 3 Mo. Through its 6 F, Mo shares edges with 3 Ba. That count leaves out K.", "The magnetic order is undecided, since the lowest states are too close to rank with confidence.", "Occupations of the d shells' natural orbitals, out of 1 for each spin, with U = 2.7 eV on Mo: Mo, majority 0.99 × 2, 0.98, 0.23 × 2 and minority 0.20 × 2, 0.10 × 2, 0.09.", "The band gap is direct, at Γ. Both edges of the gap belong to the majority spin."]}, "run_times": {"relaxation_and_ground_state": ["The learned potential PET-MAD, first guess at the structure, which DFT may not use (18 atoms): 13 s on 4 vCPUs (AMD EPYC).", "r²SCAN+U single point, 7 runs (18 atoms, spin-polarised): from 17 s (24 k-points) to 69 s (81 k-points, light settings) on 4 vCPUs (Intel Xeon), summing to 3.8 min.", "r²SCAN+U single point, 11 runs (spin-polarised): from 8 s (18 atoms, 100 k-points, light settings) to 36 s (36 atoms, 48 k-points, light settings) on 16 vCPUs, summing to 3.9 min.", "r²SCAN+U relaxation, 6 runs (spin-polarised): from 8 s (18 atoms, 3×3×3 k-mesh, 2 steps) to 43 s (18 atoms, 4×4×4 k-mesh, 8 steps) on 16 vCPUs (Intel Xeon), summing to 2.3 min.", "r²SCAN+U single point (18 atoms, 48 k-points, light settings): 25 s on 4 vCPUs (Intel Xeon).", "r²SCAN+U single point with band energies, 2 runs (18 atoms, 150 k-points, spin-polarised): 21 s (bands at 51 k-points) and 23 s (bands at 3 k-points) on 16 vCPUs (Intel Xeon).", "Together these used 2.1 vCPU-hours."]}}